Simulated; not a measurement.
{"formula": "Sr3O2(PO4)", "space_group": "Cmc2_1", "property": "orbital make-up of the electronic states", "method": {"name": "r²SCAN, with Löwdin's projections of the states", "program": "our DFT code", "known_error": "In our tests on 61 crystals, our DFT code and VASP agreed within 0.05 eV on a centre and 1 point on a share nine times in ten, but another choice of orbitals often changes a share by 10 to 60% of itself, and typically moves a centre by 0.1 eV, or by 0.3 for an early metal's d and 0.7 for a metal's p."}, "notes": ["Our DFT code projects the states on free atoms' orbitals, made orthogonal by Löwdin's method, and our own script averages over energy, so counts and shares are approximate.", "A shell's centre is the mean energy of the middle 80% of its filled states, over all its element's atoms, and its marks are the means around their 10% and 90% points. Its count includes its share of the bonds, so a formally empty shell has one too.", "What a shell has below the lowest energy that is counted, as in the 2s bands of N, O and F, is left out, so its count can be short.", "Energies are from the valence-band top, and states are counted down to −12 eV. A shell may have gaps between its marks, so its centre is a mean and needn't be a level. Weight in a distant band can pull a mark far out, and the centre too.", "The shares of the highest filled and the lowest empty state are means over any states that are degenerate with them. Those within 0.3 eV can differ, since a flatter band nearby can outweigh that state.", "The rest of the states lies in shells that aren't named, such as most elements' outer s, or in no orbital, as between the atoms. Most metals' empty p shells aren't projected on, so their neighbours' counts and shares take in part of that weight.", "The empty d shell of Sr is projected on for the shares, and not for the counts.", "The d shell of Sr is wide enough to take in part of the neighbours' states, so its weight in the filled states can be too high.", "The remaining notes are on the crystal's structure and ground state.", "Where the moments lie on non-metals, the gap in r²SCAN can be far narrower than a hybrid functional's.", "r²SCAN can choose the wrong magnetic order, or give one to a crystal that really has none."], "caution": "The crystal's structure or ground state is in some doubt; see the notes after the results.", "structure": {"cell": {"a": 9.858, "b": 12.393, "c": 5.258}, "sites": [["Sr", "4a", 0, 0.1047, 0], ["Sr", "8b", 0.1942, 0.3881, 0.0348], ["P", "4a", 0, 0.3037, 0.5776], ["O", "4a", 0, 0.2958, 0.284], ["O", "4a", 0, 0.4223, 0.6714], ["O", "8b", 0.1276, 0.2471, 0.688], ["O", "8b", 0.1633, 0.0084, 0.2691]], "relaxed_in": "r²SCAN", "starting_structure": "a calculated one from the Alexandria database"}, "values": {"filled_shells": {"P 3p": {"electrons_per_atom": 1.1, "centre_eV": -5.41, "lower_mark_eV": -5.7, "upper_mark_eV": -4.1}, "O 2p": {"electrons_per_atom": 5.1, "centre_eV": -2.29, "lower_mark_eV": -5.6, "upper_mark_eV": -0.5}}, "shares_within_0.3_eV_of_the_valence_band_top_percent": {"O 2p": 91, "Sr 4d": 5, "the rest": 3}, "shares_within_0.3_eV_of_the_conduction_band_bottom_percent": {"O 2p": 91, "Sr 4d": 6, "the rest": 3}, "shares_of_the_highest_filled_state_percent": {"O 2p": 93, "Sr 4d": 5, "the rest": 3}, "shares_of_the_lowest_empty_state_percent": {"O 2p": 89, "Sr 4d": 6, "the rest": 5}}, "ground_state": {"method": "r²SCAN", "program": "our DFT code", "energy_above_hull_meV_per_atom": 101, "magnetic_order": "antiferromagnetic"}, "notes_on_the_results": {"notes": ["The remaining notes are on the crystal's structure and ground state.", "In its magnetic order, a distortion strains the crystal by up to 0.4% and shifts atoms by up to 0.08 Å, which is averaged out in the structure that is given."]}, "run_times": {"this_property": ["Our DFT code, r²SCAN single point with density of states, 2 runs (40 atoms, 4×4×4 k-mesh, 8×8×8 k-mesh for the density of states, spin-polarised): 7.2 to 7.4 min each on 16 vCPUs (AMD EPYC).", "Of these, the runs added for the analysis of the shells (methods run: r²SCAN) used 1.9 vCPU-hours.", "Of these, the runs added for the analysis of the band edges (methods run: r²SCAN) used 2.0 vCPU-hours.", "A calculation may also rest on runs that weren't added for it."]}}